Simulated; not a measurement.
{"formula": "Sc2Si2O7", "space_group": "C2/m", "property": "phonon-limited carrier mobility", "of": {"carriers": "holes"}, "method": {"name": "Iterated Boltzmann equation with all phonons and electron–phonon matrix elements in PBEsol at the structure given, dipoles and quadrupoles included, on bands that our own script fitted to HSE06's, without spin–orbit coupling", "program": "ABINIT 10.8.3, and our DFT code for HSE06's bands"}, "notes": ["The conductivity mass is the harmonic mean over three axes.", "Values without an axis are means over directions.", "The acoustic phonons' share is that of the resistivity's mean over directions, on the coarser mesh of wavevectors.", "The remaining notes are on the crystal's structure and ground state.", "The gap in r²SCAN is typically 20 to 30% too narrow, by our tests."], "caution": "Some of these results are doubtful; see the notes after them.", "values": {"drift_mobility_300K_cm2_per_V_s": 2.9, "principal_drift_mobility_300K_cm2_per_V_s": [1.0, 1.9, 5.9], "weighted_mobility_300K_cm2_per_V_s": 39, "diffusion_coefficient_300K_cm2_per_s": 0.075, "momentum_relaxation_time_300K_fs": 6.2, "acoustic_branches_share_of_resistance_to_nearest_5_percent": 5, "conductivity_mass_300K_in_electron_masses": 3.7, "principal_conductivity_mass_300K_in_electron_masses": [1.8, 6.6, 8.7], "density_of_states_mass_of_all_valleys_300K_in_electron_masses": 5.6, "effective_density_of_states_300K_1e19_per_cm3": 33, "modelled_seebeck_coefficient_at_1e18_per_cm3_300K_microvolt_per_K": 650, "modelled_highest_power_factor_300K_microwatt_per_cm_K2": 3.3, "electronic_permittivity": 3.1, "static_permittivity": 10.2, "highest_phonon_energy_meV": 152}, "structure": {"cell": {"a": 6.514, "b": 8.499, "c": 4.688, "beta": 102.8}, "sites": [["Sc", "4g", 0, 0.3097, 0], ["Si", "4i", 0.224, 0, 0.408], ["O", "2c", 0, 0, 0.5], ["O", "4i", 0.3939, 0, 0.7205], ["O", "8j", 0.236, 0.1576, 0.2132]], "relaxed_in": "r²SCAN", "starting_structure": "a measured one from the Crystallography Open Database"}, "ground_state": {"method": "r²SCAN", "program": "our DFT code", "energy_above_hull_meV_per_atom": 0, "magnetic_order": "none"}, "notes_on_the_results": {"notes": ["At their thermal speed the carriers would travel less than 0.5 nm between collisions, so transport in bands, which the calculation assumes, doesn't hold.", "Of the holes, 89% lie in one valley at Γ and 9% in one valley at the zone-boundary point k = (0, 0, 0.5) in the cell's reciprocal vectors (45 meV further from the gap). HSE06 can misplace one valley against another by 0.1 eV, which could change the mobility severalfold.", "The permittivities are PBEsol's, with its gap widened by 1.98 eV, as much as HSE06 widens it between PBEsol's edges. 1/ε∞ − 1/ε₀, together with the polar phonons' energy, sets how strongly those of long wavelength scatter. At shorter wavelengths the scattering keeps more of PBEsol's own screening.", "The Seebeck coefficient and the power factor are from a model with these carriers alone, in which the conductivity is a power of the energy, fitted to the Boltzmann equation's solution. The power factor is the highest within the doping that the model covers, at about 3 × 10²⁰ per cm³. The model leaves out scattering by dopants, screening by their carriers, and phonon drag. In our tests on 19 samples of seven crystals, within the doping that it covers, it gave 0.3 to 1.4 times the measured Seebeck coefficients, and typically 0.8 times. It gave 1.2 to 6 times four measured power factors. Whether a crystal with so wide a gap can be doped that far isn't calculated. With a third as many wavevectors the power factor is 13% higher.", "With PBEsol's own bands (conductivity mass 3.9 mₑ) and electronic permittivity (3.6), the mobility would be about 0.85 times as high. With a third as many wavevectors for the carriers, the mobility is 3% higher. That is for the mean. The coarser mesh gives principal values of 1, 1.9 and 6.1.", "The holes are so heavy that they may be trapped as polarons and hop. Their mobility would then be far lower than this.", "The power factor's model takes all the valleys as one band. Where some lie a little further from the gap, as here, that can leave it too low, by as much as half."], "on_the_method": {"known_error": "It leaves out defects, dopants, polarons and two-phonon scattering, and our tests, in which ten mobilities came out 0.7 to 3.2 times those measured, had no carriers as slow as these."}}, "run_times": {"this_property": ["ABINIT, PBEsol search for band valleys with its ground state (11 atoms): 12 min on 32 vCPUs (AMD EPYC).", "ABINIT, PBEsol DFPT electron–phonon coupling with its ground state and iterative Boltzmann mobilities (11 atoms, 36-point q-mesh, k-meshes up to 12×12×6 near the band edge): 2.1 h on 60 vCPUs (Intel Xeon)."]}}